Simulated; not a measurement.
{"formula": "Pd4Pt5Sn4", "space_group": "I4/m", "property": "Mössbauer parameters", "of": {"nucleus": "119Sn"}, "method": {"name": "r²SCAN", "program": "dft", "known_error": "In our tests its isomer shifts missed 27 measured ones by 0.12 mm/s on average, and its splittings were typically a quarter off, and too large for tin(II)."}, "notes": ["The parameters are for atoms at rest. Velocities are for the γ ray of 23.87 keV. The splitting has the sign of eQVzz, for the excited level's tabulated quadrupole moment Q of −132 mb (Stone, IAEA, INDC(NDS)-0833, 2021).", "The isomer shift is against CaSnO₃ or SnO₂, from the density at the nucleus by a straight line that is fitted to the measured shifts of 27 sites. How well it ranks similar crystals hasn't been tested.", "Spin–orbit coupling is left out, which can move the gradients at and beside Pt and Sn. In our tests it moved some heavy elements' by next to nothing, and Bi's in Bi₂Se₃ by over half.", "Where the asymmetry is near 1, the signs and Vzz's axis say little."], "values": {"sites": {"Sn": {"isomer_shift_mm_per_s": 1.47, "quadrupole_splitting_mm_per_s": 0.84, "Vzz_1e21_V_per_m2": -8.91, "asymmetry": 0.92, "Vzz_axis": "at right angles to c"}}}, "structure": {"cell": {"a": 10.384, "c": 4.052}, "sites": [["Pd", "8h", 0.0886, 0.3908, 0], ["Pt", "2a", 0, 0, 0], ["Pt", "8h", 0.3127, 0.5756, 0], ["Sn", "8h", 0.1196, 0.7593, 0]], "relaxed_in": "r²SCAN", "starting_structure": "a calculated one from the Alexandria database"}, "ground_state": {"method": "r²SCAN", "program": "dft", "energy_above_hull_meV_per_atom": 88, "magnetic_order": "none"}, "notes_on_the_results": {"notes": ["By Löwdin's projections, Sn's valence shell holds 1.37 s and 2.65 p electrons, of which the p orbital along the axis of Vzz holds 0.96 electrons, and the two across it 0.84 each on average. These counts move charge from anions to cations, so they compare only between sites with like neighbours, and to about 0.03 electron. In our tests an imbalance of under 0.2 electron followed the gradient poorly. In a few test crystals an s electron was worth about +3.6 mm/s of shift, and a p electron −0.4."]}, "run_times": {"this_property": ["r²SCAN single point with electric field gradients, 2 runs (13 atoms): 16 s (384 k-points) and 28 s (1,029 k-points) on 16 vCPUs (Intel Xeon).", "r²SCAN single point (13 atoms, 384 k-points): 9 s on 16 vCPUs (AMD EPYC).", "Together these used 14 vCPU-minutes."]}}